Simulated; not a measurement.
{"formula": "YbYGe2O7", "space_group": "C2", "property": "effective masses", "method": {"name": "r²SCAN without spin–orbit coupling or phonons, as the bare bands' conductivity masses, averaged over each edge's carriers at 300 K", "program": "The DFT code and BoltzTraP2 26.3.1"}, "notes": ["A carrier's mass is the harmonic mean over directions.", "The distance to the next band is the least at one k-point, among the states within 0.1 eV of the edge.", "A density-of-states mass is that of one band with both spins which would hold as many carriers.", "Spin–orbit coupling on its heavy atoms can change the masses markedly.", "The moments are held in their order, which a real crystal may have lost at 300 K. Another order, even of nearly the same energy, can halve or double a heavy mass.", "Values are capped at 50 mₑ. A heavier mass is only rough, and the interpolation's noise can make it far too light.", "Coordinates of k are in the reciprocal axes of the conventional cell.", "The remaining notes are on the crystal's structure and ground state.", "r²SCAN binds trivalent Yb too weakly, by about 0.6 eV for each Yb atom beyond its usual error, and divalent YbCl₂ by 0.4, in our tests against measurement. It also puts Yb's filled 4f levels too high, which narrows the gap of a compound of divalent Yb or closes it.", "Beside the open 4f shell of trivalent Ce, Eu or Yb, the gap in r²SCAN usually opens at the 4f levels, and was 4 to 8 times too narrow in our tests on five oxides.", "With spin–orbit coupling a gap in r²SCAN is usually too narrow, so it needn't be nearer the real one than the gap without.", "r²SCAN can choose the wrong magnetic order, or give one to a crystal that really has none."], "caution": "Some of these results are doubtful; see the notes after them.", "structure": {"cell": {"a": 6.953, "b": 9.098, "c": 4.928, "beta": 102.14}, "sites": [["Yb", "2a", 0, 0, 0], ["Y", "2a", 0, 0.613, 0], ["Ge", "4c", 0.2269, 0.3131, 0.4095], ["O", "2b", 0, 0.3474, 0.5], ["O", "4c", 0.1031, 0.8072, 0.2749], ["O", "4c", 0.2287, 0.1534, 0.2133], ["O", "4c", 0.2483, 0.4698, 0.2108]], "relaxed_in": "r²SCAN", "starting_structure": "a calculated one from the Alexandria database"}, "values": {"electron_mass_mₑ": 40, "electron_masses_by_direction_mₑ": {"at 11° from the normal to the ab plane": 26, "along b": 43, "at 11° from a": "over 50"}, "electron_density_of_states_mass_mₑ": 13, "effective_density_of_conduction_states_at_300_K_per_cm3": 1.2e+21, "conduction_bottom_at": "zone-boundary point k = (0, 0, 0.5)", "distance_to_the_next_conduction_band_of_its_spin_eV": 3.02, "distance_to_the_conduction_bottom_of_the_other_spin_eV": 3.11, "hole_mass_mₑ": 44, "hole_masses_by_direction_mₑ": {"at 11° from [10−1]": 27, "at 20° from the normal to the ab plane": "over 50", "along b": "over 50"}, "hole_density_of_states_mass_mₑ": 18, "effective_density_of_valence_states_at_300_K_per_cm3": 1.9e+21, "valence_top_at": "zone-boundary point k = (0, 1, 0.5)", "distance_to_the_next_valence_band_of_its_spin_eV": 0.0, "distance_to_the_valence_top_of_the_other_spin_eV": 0.48}, "ground_state": {"method": "r²SCAN", "program": "dft", "energy_above_hull_meV_per_atom": 36, "magnetic_order": "ferromagnetic", "kind_of_order_is_decided_in_this_method": false}, "notes_on_the_results": {"notes": ["Electrons, whose edge lies at the zone-boundary point k = (0, 0, 0.5): 26.2 mₑ at 11° from the normal to the ab plane, 42.7 along b and 73 at 11° from a, with a harmonic mean of 39.9. Their density-of-states mass, that of one band with both spins which would hold as many carriers as all their valleys do, is 13.1 mₑ. At the edge's own wavevector, the next band of its spin lies 5.10 eV higher. Among the states within 0.1 eV of the edge, that vertical distance falls to about 3.02 eV. The other spin's edge lies about 3.11 eV higher.", "Holes, whose edge lies at the zone-boundary point k = (0, 1, 0.5): 27.0 mₑ at 11° from [10−1], 52 at 20° from the normal to the ab plane and 86 along b, with a harmonic mean of 44.3. Their density-of-states mass, that of one band with both spins which would hold as many carriers as all their valleys do, is 17.8 mₑ. At the edge's own wavevector, the next band of its spin lies 0.12 eV lower. Among the states within 0.1 eV of the edge, that vertical distance falls to zero. The other spin's edge lies about 0.48 eV lower.", "HSE06 puts the valence top at Γ, so the holes' masses may differ from these.", "The gap of these bands, 1.04 eV, is well under HSE06's, 5.11, so their edges may be other states than the real ones, or have other shapes.", "The remaining notes are on the crystal's structure and ground state.", "The magnetic order is undecided, since the lowest states are too close to rank with confidence."], "on_the_method": {"known_error": "We have no test on magnets or on bands as narrow as its electrons' and holes', whose masses depend strongly on the functional, and whose real carriers often hop as small polarons."}}, "run_times": {"this_property": ["r²SCAN single point with band energies, 4 runs (11 atoms, 288 k-points, spin-polarised): from 15 s (bands at 109 k-points) to 2.0 min (bands at 320 k-points) on 16 vCPUs, summing to 4.8 min.", "BoltzTraP2, band interpolation and Boltzmann transport (11 atoms, 5 bands, 147 irreducible k-points): 6 s on 4 vCPUs (AMD EPYC).", "Together these used 77 vCPU-minutes."]}}